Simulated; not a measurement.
{"formula": "LuRh2", "space_group": "Fd-3m", "property": "phonon-limited electrical resistivity", "method": {"name": "Harmonic phonons and their coupling to the electrons by linear response in r²SCAN, without spin–orbit coupling, and then the Boltzmann equation, whose result our own script scales to the converged plasma energy", "program": "dft", "known_error": "In our tests it gave 0.35 to 1.6 times the measured resistivities of 37 compounds, and typically 0.85 times."}, "notes": ["The mesh of phonons stands for a supercell 13 Å wide. The electrons' smearing of 0.4 eV, with which the phonons were calculated, can hide a weak charge-density wave. For the sums over the Fermi surface, the phonons and their coupling were interpolated onto a much denser mesh.", "The wire is a square one along an edge of the cubic cell, whose walls scatter every electron diffusely. Wires in other directions may differ: in our two tests on cubic metals, they gave up to 7% more in NiAl, and about twice as much in ReO₃.", "In our tests on 20 superconductors, λ in r²SCAN was typically 1.5 times the value inferred from experiment."], "caution": "Some of these results are doubtful; see the notes after them.", "values": {"resistivity_300K_microohm_cm": 26, "resistivity_rise_300K_percent_per_K": 0.35, "resistivity_77K_microohm_cm": 4.7, "resistivity_of_8nm_wire_along_best_of_three_axes_300K_microohm_cm": 45, "current_weighted_mean_free_path_300K_nm": 5.9, "drude_lifetime_300K_fs": 12, "electronic_thermal_conductivity_by_wiedemann_franz_300K_W_per_m_K": 28, "plasma_energy_eV": 3.9, "root_mean_square_fermi_speed_1e6_m_per_s": 0.44, "states_of_both_spins_at_fermi_level_per_eV_per_atom": 0.49, "electron_phonon_coupling_lambda": 0.33, "transport_electron_phonon_coupling": 0.34, "phonon_energy_below_which_half_of_the_transport_coupling_lies_meV": 14, "phonon_energy_below_which_half_of_the_resistivity_at_77K_lies_meV": 12}, "structure": {"origin_choice": 2, "cell": {"a": 7.415}, "sites": [["Lu", "8a", 0.125, 0.125, 0.125], ["Rh", "16d", 0.5, 0.5, 0.5]], "relaxed_in": "r²SCAN", "starting_structure": "a measured one from the Crystallography Open Database"}, "ground_state": {"method": "r²SCAN", "program": "dft", "energy_above_hull_meV_per_atom": 0, "magnetic_order": "none"}, "notes_on_the_results": {"notes": ["In μΩ cm, the resistivity is 1207 times the transport coupling, λ_tr, over the square of the plasma energy in eV, times 0.97 for how fully 300 K excites the phonons, and times 0.99 for the rest: the current favours the states that scatter least, and the bands change within kT of the Fermi level. The rise with temperature and the value at 77 K are by Ziman's formula, which at 77 K lay 10 to 80% above the full Boltzmann equation in our tests.", "The mean free path isn't scaled to the converged plasma energy, and its convergence with the mesh for the Fermi surface wasn't checked. With an eighth of the points on the mesh for the Fermi surface, the resistivity comes out 1% lower, and the wire's differs by 11%. The full mesh's density of states is within 3% of the converged one. The phonons' own mesh wasn't refined. At q = (0.5, 0.5, 0.5) in the reciprocal axes of the cell that is given, where a distortion would double the primitive cell, the phonons are merely interpolated, so an instability there could be missed."]}, "run_times": {"this_property": ["r²SCAN single point, 2 runs (6 atoms): 6 s (5×5×5 k-mesh) and 10 s (1,024 k-points) on 4 vCPUs (AMD EPYC).", "r²SCAN relaxation (6 atoms, 7×7×7 k-mesh, 2 steps): 7 s on 4 vCPUs (AMD EPYC).", "r²SCAN DFPT electron–phonon coupling with its ground state, Boltzmann resistivity and Eliashberg equations (6 atoms, 432 k-points, 16-point q-mesh, 8,192-point fine k- and q-mesh): 34 min on 16 vCPUs (AMD EPYC).", "Together these used 9.1 vCPU-hours."]}}